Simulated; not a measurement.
{"formula": "SmCu2Sn2", "space_group": "P4/nmm", "property": "surface energy and work function", "of": {"face": "(1 0 0)", "termination": "SmCu2Sn2, with SmCu2Sn2 at 2.21 Å beneath it as cut"}, "method": {"name": "r²SCAN on a slab", "program": "our DFT code", "known_error": "In our r²SCAN tests, work functions were 0.2 eV too low on average and up to 0.7 (37 faces of 16 crystals), and five elements' mean surface energies within 21% of measurement; compounds' are untested."}, "notes": ["The surface stress is rough: in our test on one face of a metal, it went from 0.8 to 1.9 N/m with the mesh and the thickness.", "The cut breaks 12.9 Sm–Cu (3.34 to 3.39 Å), 12.9 Sm–Sn (3.33 to 3.55 Å), 8.6 Cu–Sn (2.58 to 2.63 Å), 4.3 Cu–Cu (3.12 Å) and 4.3 Sn–Sn (3.12 Å) bonds per nm², for the two new faces together.", "The slab is bare and stoichiometric. A learned potential (PET-OMat) chose its cut and starting positions, from which r²SCAN relaxed it, with its middle held. A reconstruction may have been missed, and no other thickness was tried.", "The values leave out spin–orbit coupling.", "The remaining notes are on the crystal's structure and ground state.", "Sm is calculated as trivalent, with its 4f electrons held in the core, so their moment and levels are left out. Its PAW file is pslibrary's, regenerated with an added f projector that was set by agreement with VASP.", "r²SCAN puts grey tin, the reference for Sn, about 0.1 eV per atom too far below white tin, the metal (against the real difference in Mehl et al., arXiv:2010.07168). So a metal's formation energy can be about 0.1 eV too high for each Sn atom, as our fit to measured intermetallics also finds, with a wide scatter. That changes its energy above the hull only where elemental Sn is a competing phase.", "The ground state's values with spin–orbit coupling are our DFT code's without it, plus the changes that VASP finds in r²SCAN, since our DFT code can't add it with our PAW files that hold 4f electrons in the core."], "caution": "The crystal's structure or ground state is in some doubt; see the notes after the results.", "structure": {"origin_choice": 2, "cell": {"a": 4.412, "c": 10.563}, "sites": [["Sm", "2c", 0.25, 0.25, 0.2371], ["Cu", "2a", 0.75, 0.25, 0], ["Cu", "2c", 0.25, 0.25, 0.6364], ["Sn", "2b", 0.75, 0.25, 0.5], ["Sn", "2c", 0.25, 0.25, 0.8728]], "relaxed_in": "r²SCAN", "starting_structure": "a calculated one from the Materials Project", "slab": {"atoms": 30, "thickness_A": 13.2, "surface_cell": {"a": 4.41, "b": 10.56, "gamma": 90.0}}}, "values": {"surface_energy_J_per_m2": 1.0, "work_function_eV": 4.19, "tensile_surface_stress_averaged_over_directions_N_per_m": 2.1, "outer_atoms_move_out_from_slab_middle_A": {"Sm": -0.28, "Cu": -0.11, "Sn": 0.24}}, "ground_state": {"method": "r²SCAN", "program": "our DFT code", "energy_above_hull_meV_per_atom": 4, "magnetic_order_without_4f_moments": "none"}, "notes_on_the_results": {"notes": ["The remaining notes are on the crystal's structure and ground state.", "Learned potentials relaxed some other structures of this formula and put them higher, and DFT didn't calculate them, so one may still be lower."]}, "run_times": {"this_property": ["The learned potential PET-OMat, first guess at the structure, which DFT may not use (10 atoms): 9 s on 4 vCPUs (Intel Xeon).", "The learned potential PET-OMat, screening and relaxations of candidate slabs, 4 runs (at most 112 atoms): from 38 s (1 face) to 7.5 min (13 faces) on 16 vCPUs, summing to 11 min.", "Our DFT code, r²SCAN relaxation in a fixed cell, 3 runs (cell with vacuum): from 14 s (10 atoms, 81 k-points, 4 steps) to 1.7 min (40 atoms, 27 k-points, 6 steps) on 16 vCPUs (Intel Xeon), summing to 3.2 min.", "Our DFT code, r²SCAN single point, 4 runs: from 15 s (10 atoms, 1,183 k-points) to 1.7 min (40 atoms, 52 k-points, cell with vacuum) on 16 vCPUs, summing to 3.2 min.", "Our DFT code, r²SCAN single point, 2 runs (10 atoms): 56 s (1,040 k-points) and 57 s (169 k-points, cell with vacuum) on 4 vCPUs.", "Together these used 4.7 vCPU-hours.", "These runs were for 3 cuts of its faces together."]}}